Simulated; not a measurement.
{"formula": "LaPd2Ga0.5Sb1.5", "space_group": "P4/nmm", "property": "random alloy", "of": {"alloy": "LaPd2(Ga1-xSbx)2", "x": 0.75}, "method": {"name": "r²SCAN on a special quasirandom cell of 50 atoms, at 0 K and without the entropy of mixing", "program": "The DFT code, and icet 4.0 for the arrangement", "known_error": "We have no test on such alloys, and in our tests on eight alloys of two metals, the mixing energy missed the measured or fitted one by 17 meV per atom on average, and by 48 in Cu–Au."}, "notes": ["Neither end member was found to have moments, and the cell was calculated without spin.", "The distances are means over each shared site's 4 or 5 nearest atoms.", "Ga is spread evenly over 2 kinds of site, though real atoms may prefer one."], "structure": {"origin_choice": 2, "cell": {"a": 4.618, "c": 10.38}, "sites": [["La", "2c", 0.25, 0.25, 0.242], ["Pd", "2a", 0.75, 0.25, 0], ["Pd", "2c", 0.25, 0.25, 0.626], [{"Ga": 0.25, "Sb": 0.75}, "2b", 0.75, 0.25, 0.5], [{"Ga": 0.25, "Sb": 0.75}, "2c", 0.25, 0.25, 0.874]], "relaxed_in": "r²SCAN", "starting_structure": "one between the relaxed LaPd2Ga2 and LaPd2Sb2, both begun in the structure of LaPd2Ga2, which is a calculated one from the Materials Project"}, "values": {"mixing_energy_meV_per_atom": -3.4, "interaction_parameter_eV_per_shared_site": -0.046, "formation_energy_eV_per_atom": -0.938, "density_g_per_cm3": 8.54, "volume_Å3_per_atom": 22.13, "volume_above_vegards_law_percent": 0.2, "mean_nearest_neighbour_distances_Å": {"Pd–Ga": 2.53, "Pd–Sb": 2.69}}, "ground_state": {"method": "r²SCAN", "program": "dft", "energy_above_hull_meV_per_atom": 51}, "notes_on_the_results": {"notes": ["By a learned potential, LaPd2Sb2 would distort in this structure and gain 7 meV per atom. Its energy and volume leave that out, while the alloy's cell was free to distort, so the mixing energy may be too low, and the departure from Vegard's law may be the distortion's.", "Among measured and predicted phases the hull is of LaPd2Sb2 (P4/nmm), LaPdSb (P6_3/mmc) and PdGa (P2_13), and lies 54 meV per atom below the end members in this structure, from which the mixing energy is taken.", "The mixing energy takes the end members on the cell's own k-points, and would be −3.2 meV per atom with them on their usual meshes. In our tests on small cells of metals, the k-points left errors of up to 4 meV per atom in the mixing energy.", "The structure is the supercell's average, in LaPd2Ga2's symmetry, and the atoms lie up to 0.26 Å from its sites. A learned potential took the relaxation's first steps, and DFT finished it.", "The formation energy is relative to double hcp La, fcc Pd (ferromagnetic in r²SCAN, unlike the real metal; the moments lower that metal by about 10 meV per Pd atom), rhombohedral Sb and α-Ga."]}, "run_times": {"this_property": ["r²SCAN single point, 8 runs (10 atoms): from 5 s (196 k-points, light settings) to 14 s (192 k-points, spin-polarised, light settings) on 4 vCPUs (AMD EPYC), summing to 71 s.", "r²SCAN single point, 4 runs (20 atoms, spin-polarised, light settings): from 11 s (98 k-points) to 16 s (96 k-points) on 16 vCPUs (AMD EPYC), summing to 55 s.", "r²SCAN relaxation (10 atoms, 196 k-points, 5 steps): 11 s on 4 vCPUs (AMD EPYC).", "r²SCAN single point with band energies (10 atoms, 256 k-points, bands at 115 k-points): 10 s on 16 vCPUs (AMD EPYC).", "The learned potential PET-MAD, first guess at the structure, which DFT may not use (10 atoms): 19 s on 4 vCPUs (AMD EPYC).", "r²SCAN single point, 5 runs (10 atoms): from 9 s (144 k-points, light settings) to 18 s (384 k-points) on 4 vCPUs (AMD EPYC), summing to 70 s.", "r²SCAN single point, 3 runs: from 26 s (10 atoms, 480 k-points) to 3.6 min (50 atoms, 96 k-points) on 16 vCPUs (AMD EPYC), summing to 4.5 min.", "r²SCAN relaxation, 2 runs: 9 s (10 atoms, 192 k-points, 4 steps) and 3.1 min (50 atoms, 36 k-points, 5 steps) on 16 vCPUs (AMD EPYC).", "r²SCAN single point with band energies (10 atoms, 196 k-points, bands at 121 k-points): 11 s on 16 vCPUs (AMD EPYC).", "The learned potential PET-MAD, relaxations of the shaken end members, with the choice of their supercell (50 atoms): 45 s on 4 vCPUs (Intel Xeon).", "icet and the learned potential PET-MAD, search for a special quasirandom structure, and its relaxation to start DFT from (50 atoms): 36 s on 4 vCPUs (Intel Xeon).", "Together these used 2.7 vCPU-hours.", "Its runs, timed or not, include those on its pure end members."]}}